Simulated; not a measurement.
{"fragment": "CH2CHCCH", "formula": "C4H4", "face": "PtSi(011)", "about": "Part of a network of reactions for the thermal atomic layer deposition of PtSi on itself. The slab was cut from the crystal at rev-vdW-DF2's lattice (a = 5.657, b = 3.626, c = 5.967 Å), and is 8.2 Å thick, with its lowest 50% of atoms held and Si outermost. In rev-vdW-DF2 it had the lowest surface energy of 37 endings of 9 low-index faces that aren't polar, each in its smallest cell, at chemical potentials midway between those of the film's equilibria with its two neighbouring solids. In rev-vdW-DF2's tests of this slab with Cl, CO and an adatom, a finer k-mesh than the energies' moved an energy of adsorption by up to 0.02 eV (1.4%), and more held layers by 0.11 eV (9.7%), where the percentages are of those energies' mean size.", "method": "Plane-wave PAW DFT. rev-vdW-DF2 made the structures and vibrations, from starts that learned potentials proposed, and r²SCAN+rVV10, optB88-vdW and RPBE are single points on those structures. optB88-vdW is close kin to rev-vdW-DF2, so their agreement shows little, and RPBE has no dispersion, so it binds large fragments too weakly. A star marks what is adsorbed. Each fragment is alone in its cell on a clean face, where a film that grows is crowded and rough. Energies are electronic, with no zero-point energy unless they say so. The slab is Pt48Si48, with its lowest 48 atoms held, in a cell of 1.58 nm² by 25 Å, with a dipole correction. Its k-mesh is 2×2 shifted for structures and 2×2 shifted for energies, which are extrapolated from a Gaussian smearing of 0.2 eV. Each energy had a search for lower electronic states. rev-vdW-DF2's also tested for a magnet, and the other methods have spin only where it found one. Free molecules and solids were relaxed in rev-vdW-DF2 too, in cells and meshes of their own, and each method has one cutoff for them and the slab. Atoms count as bonded within 1.22 times the sum of their covalent radii plus 0.1 Å, and hollows of different stacking aren't told apart. Wavenumbers are with the slab held still, so by the reduced mass the stretch of a bond to one of its atoms is too low, by up to about half where that atom is much the lighter.", "search": "The learned potential PET-MAD relaxed 112 starts, which were made by docking it at random sites. It then tried 64 changes to the lowest. Another learned potential relaxed 144 more starts. DFT relaxed 5 of the proposed structures.", "known_errors": ["Against 9 binding energies of H, O and small molecules on Ru, Rh and Ir, derived from measurements, the mean absolute error was 0.33 eV (29% of the mean size) in rev-vdW-DF2, 0.49 (43%) in r²SCAN+rVV10, 0.33 (29%) in optB88-vdW and 0.29 (25%) in RPBE. In rev-vdW-DF2, all of them were too strong. RPBE's error is mostly that of NH₃ and two alkanes, which it binds too weakly or not at all. In rev-vdW-DF2, 7 differences between them of over 0.2 eV (0.61 on average) were 25% off, and 100% had the right sign. So rev-vdW-DF2 missed our pass mark (0.2 eV and 25%, with differences under 50% off and 85% right in sign). Trends between faces are barely tested. No measured case had a halogen, a precursor or a large ligand, or was on Mo or a compound.", "A random 75 early fragments were searched again, about three times as hard and from another seed. In rev-vdW-DF2 that found a state over 0.1 eV lower (3% of a mean formation energy) in 6 of them, by at most 0.8 eV. The larger ones among them had had about 50 to 65 starts on PET-MAD, where later ones have 112."], "adsorption_energy_eV": {"reaction": "CH2CHCCH(g) → CH2CHCCH*", "rev-vdW-DF2": -2.86, "r²SCAN+rVV10": -3.32, "optB88-vdW": -2.84, "RPBE": -2.11, "range": "1.21 eV, 43% of their mean size (0.48 eV without RPBE)", "signs": "agree"}, "formation_energy_eV": {"reaction": "4 CH4(g) → CH2CHCCH* + 6 H2(g)", "rev-vdW-DF2": 4.04, "r²SCAN+rVV10": 4.31, "optB88-vdW": 3.96, "RPBE": 5.01, "range": "1.05 eV, 24% of their mean size (0.35 eV without RPBE)", "signs": "agree"}, "desorption": {"about": "Whole, by detailed balance with an ideal gas, assuming that every collision sticks with no barrier, on 15 sites a nm². It may react sooner. The adsorbate's atoms vibrate harmonically on a rigid slab, with imaginary modes and those under 50 cm⁻¹ raised to that, which understates the entropy of what is loosely bound.", "°C": [200, 300, 400], "rev-vdW-DF2_zero_point_change_on_adsorbing_eV": 0.08, "free_energy_of_adsorption_at_10_Pa_eV": {"rev-vdW-DF2": [-1.42, -1.13, -0.84], "r²SCAN+rVV10": [-1.88, -1.59, -1.3], "optB88-vdW": [-1.4, -1.1, -0.82], "RPBE": [-0.67, -0.38, -0.09]}, "log10_rate_constant_per_s": {"rev-vdW-DF2": [-11.1, -5.9, -2.3], "r²SCAN+rVV10": [-16.0, -9.9, -5.7], "optB88-vdW": [-10.8, -5.7, -2.1], "RPBE": [-3.1, 0.7, 3.3], "range": [12.9, 10.6, 9.0], "range_without_RPBE": [5.2, 4.2, 3.6]}}, "in_rev-vdW-DF2": {"bonded": "C to 1 Si (×2)", "bonds_to_the_slab_Å": {"C1–Si(s)": [1.88], "C6–Si(s)": [1.92]}, "own_bonds_Å": {"C1–H2": 1.09, "C1–C3": 1.31, "C3–C4": 1.32, "C4–H5": 1.09, "C4–C6": 1.5, "C6–H7": 1.1, "C6–H8": 1.1}, "bader_charge_e": -1.2, "bader_charges_e": {"C1": -0.59, "H2": 0.08, "C3": -0.29, "C4": 0.05, "H5": 0.07, "C6": -0.6, "H7": 0.04, "H8": 0.05}, "work_function_eV": {"clean": 5.07, "with_it": 4.78}, "largest_move_of_a_slab_atom_Å": 0.05, "wavenumbers_cm-1": "77 135 147 237 259 389 507 550 602 689 736 831 907 1045 1075 1084 1151 1339 1387 1899 2965 3023 3044 3048", "poses_and_their_eV_above_it_on_the_structures_mesh": [["C to 1 Si (×2)", 0.0], ["C to 1 Si (×2)", 0.37], ["C to 1 Si (×2)", 0.45]], "structure_Å": "C1 0.00 0.00 1.82; H2 -0.65 -0.62 2.45; C3 0.73 1.00 2.24; C4 1.44 2.11 2.29; H5 2.51 2.07 2.49; C6 0.86 3.43 1.86; H7 1.40 4.29 2.28; H8 -0.21 3.53 2.10; Si(s) -0.10 -0.04 -0.05; Si(s) 1.08 3.39 -0.05"}, "run_times": ["a search for a fragment's poses with the learned potential PET-MAD (104 atoms): 567 s on 16 vCPUs (AMD EPYC).", "relaxations with a learned potential, and not DFT (104 atoms): 23 s on one shared H100.", "rev-vdW-DF2 relaxation of a slab, 6 runs (96 to 104 atoms): 43 to 215 s each on 16 vCPUs (AMD EPYC, Intel Xeon).", "rev-vdW-DF2 single point on a slab, with a search for lower electronic states, 3 runs (96 to 104 atoms): 25 to 295 s each on 16 vCPUs (AMD EPYC).", "r²SCAN+rVV10 single point on a slab, with a search for lower electronic states, 2 runs (96 to 104 atoms): 137 to 545 s each on 16 vCPUs (AMD EPYC, Intel Xeon).", "optB88-vdW single point on a slab, with a search for lower electronic states, 2 runs (96 to 104 atoms): 42 s each on 16 vCPUs (AMD EPYC).", "RPBE single point on a slab, with a search for lower electronic states, 2 runs (96 to 104 atoms): 25 to 36 s each on 16 vCPUs (AMD EPYC).", "rev-vdW-DF2 force constants of an adsorbate by finite differences in the DFT code, 2 runs (104 atoms): 1,760 to 1,827 s each on 16 vCPUs (Intel Xeon)."]}